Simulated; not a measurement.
{"formula": "Ca5SiO4(PO4)2", "space_group": "P2_12_12_1", "property": "spin–orbit splittings at the band edges", "method": {"name": "r²SCAN with spin–orbit coupling", "program": "dft", "known_error": "In our tests on 11 semiconductors with no atom heavier than tellurium, r²SCAN's split-off energies were typically 5% under the measured ones (in Carrier and Wei, arXiv:cond-mat/0403409), while its gaps are usually too narrow, and its spin splittings have had only one test against measurement (Sakano et al., arXiv:1205.3005)."}, "notes": ["The bands, and so the gap, were made self-consistent with spin–orbit coupling, with no atom moved.", "Coordinates of k are in the reciprocal axes of the conventional cell.", "The remaining notes are on the crystal's structure and ground state.", "The gap in r²SCAN is typically 20 to 30% too narrow, by our tests."], "structure": {"cell": {"a": 6.734, "b": 10.074, "c": 15.39}, "sites": [["Ca", "4a", 0.0766, 0.1615, 0.3579], ["Ca", "4a", 0.0861, 0.1675, 0.6456], ["Ca", "4a", 0.1164, 0.5686, 0.3394], ["Ca", "4a", 0.1191, 0.5604, 0.6551], ["Ca", "4a", 0.2083, 0.1869, 0.9977], ["Si", "4a", 0.1008, 0.868, 0.3229], ["P", "4a", 0.1023, 0.8688, 0.678], ["P", "4a", 0.2197, 0.5784, 0.9966], ["O", "4a", 0.0083, 0.0807, 0.5034], ["O", "4a", 0.024, 0.7723, 0.4022], ["O", "4a", 0.0292, 0.7796, 0.6028], ["O", "4a", 0.0581, 0.4697, 0.7942], ["O", "4a", 0.0667, 0.476, 0.2057], ["O", "4a", 0.1567, 0.7764, 0.7542], ["O", "4a", 0.1583, 0.7695, 0.2423], ["O", "4a", 0.1902, 0.5634, 0.4986], ["O", "4a", 0.2089, 0.3517, 0.5803], ["O", "4a", 0.2088, 0.3549, 0.4121], ["O", "4a", 0.2157, 0.0447, 0.8636], ["O", "4a", 0.2243, 0.047, 0.1425]], "relaxed_in": "r²SCAN", "starting_structure": "a calculated one from the Materials Project"}, "values": {"r²SCAN_gap_without_the_coupling_eV": 5.53, "r²SCAN_gap_with_the_coupling_eV": 5.53, "valence_top_at": "zone-boundary point k = (0, 0.5, 0)", "conduction_bottom_at": "Γ", "valence_spin_splitting_meV": 0, "valence_spin_splitting_coefficient_α_eV_Å": "under 0.05", "conduction_spin_splitting_meV": 0, "conduction_spin_splitting_coefficient_α_eV_Å": "under 0.05"}, "measured": ["Measured on Ca5(PO4)2(SiO4) (Pnma): optical gap 5.16 eV (powder, diffuse reflectance)."], "ground_state": {"method": "r²SCAN", "program": "dft", "energy_above_hull_meV_per_atom": 0, "magnetic_order": "none"}, "notes_on_the_results": {"notes": ["Without the coupling, neither edge is a threefold level that lies clear of the other bands, so no split-off energy is given.", "Spins at the valence edge: the band's two branches lie within 1 meV of each other. Near the zone-boundary point k = (0, 0.5, 0) they have no splitting that is linear in k, or one with a coefficient under 0.05 eV Å.", "Spins at the conduction edge: the band's two branches lie within 1 meV of each other. Near Γ they have no splitting that is linear in k, or one with a coefficient under 0.05 eV Å."]}, "run_times": {"this_property": ["r²SCAN+SOC single point with band energies (80 atoms, 12 k-points, with a search for the band edges over many further k-points): 30 min on 16 vCPUs (Intel Xeon)."]}}